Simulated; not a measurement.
{"formula": "Ag2Nb4O11", "space_group": "R3c", "property": "relaxed structure and formation energy", "method": {"name": "r²SCAN", "program": "dft", "known_error": "On oxides and halides in our tests, it missed measured formation enthalpies by 0.07 eV per atom and volumes by 1% on average. Its competing phases and elements may have used any of our builds. Put on one zero, their energies agreed within 0.13 meV per atom in nine of ten, but about one magnetic run in fifty ended in another state."}, "notes": ["A learned potential took the relaxation's first steps, and DFT finished it. No distortion of lower symmetry was looked for, except any that an order of spins or orbitals brings, so the crystal may be unstable against one.", "The hull is built from a list of measured and predicted phases of these elements, in the same method. Most of those were relaxed by a learned potential and then loosely by DFT, which in a few left the potential's cell as it was.", "In our tests the cohesive energies of 22 transition metals missed by 0.4 eV per atom on average, and a compound carries its elements' errors in proportion.", "A label such as Ag1 counts that element's sites, in the structure's order.", "The formation energy is relative to fcc Ag, bcc Nb and O₂ molecules.", "r²SCAN puts Cu's and Ag's filled d levels too high, so such a compound's gap is typically 0.8 to 1.5 eV too narrow, and can close."], "caution": "Some of these results are doubtful; see the notes after them.", "structure": {"cell": {"a": 6.208, "c": 37.245}, "sites": [["Ag", "6a", 0, 0, 0], ["Ag", "6a", 0, 0, 0.1585], ["Nb", "6a", 0, 0, 0.3272], ["Nb", "18b", 0.0038, 0.3663, 0.0795], ["O", "6a", 0, 0, 0.2405], ["O", "6a", 0, 0, 0.4263], ["O", "18b", 0.0356, 0.2772, 0.3634], ["O", "18b", 0.0833, 0.3878, 0.4685], ["O", "18b", 0.0856, 0.4176, 0.2484]], "relaxed_in": "r²SCAN", "before_relaxation": {"source": "a calculated one from the Materials Project", "space_group": "R3c", "cell": {"a": 6.262, "c": 38.22}, "sites": [["Ag", "6a", 0, 0, 0], ["Ag", "6a", 0, 0, 0.1547], ["Nb", "6a", 0, 0, 0.3247], ["Nb", "18b", 0.0041, 0.3705, 0.0771], ["O", "6a", 0, 0, 0.2356], ["O", "6a", 0, 0, 0.4255], ["O", "18b", 0.0194, 0.2692, 0.3618], ["O", "18b", 0.0773, 0.3929, 0.4664], ["O", "18b", 0.0792, 0.4098, 0.2469]]}}, "values": {"formation_energy_eV_per_atom": -2.416, "energy_above_hull_meV_per_atom": 5, "cohesive_energy_eV_per_atom": 6.11, "band_gap_eV": 2.72, "gap_is_direct": false, "least_direct_gap_eV": 2.73, "density_g_per_cm3": 6.12, "volume_Å3_per_atom": 12.19, "magnetic_order": "none", "dimensions_of_bonding": 3, "is_polar": true, "nearest_neighbours_Å": {"Nb–O": 1.87, "Ag–O": 2.49}, "neighbours": {"Ag1": "7 O (3 at 2.49, 3 at 2.72 and 1 at 2.75 Å)", "Ag2": "7 O (3 at 2.58, 3 at 2.61 and 1 at 3.05 Å) [3 more O at 3.25 Å]", "Nb1": "6 O (3 at 1.90 and 3 at 2.11 Å) [NbO₆ octahedron, uneven bonds, angles 83 to 97°]", "Nb2": "7 O (6 at 1.87 to 2.10 and 1 at 2.41 Å) [NbO₇ pentagonal bipyramid]", "O1 and O2": "3 Nb at 2.01 to 2.02 Å and 1 Ag at 2.75 to 3.05 Å", "O3": "2 Nb at 1.87 and 2.11 Å (140° apart) and 2 Ag at 2.61 and 2.72 Å", "O4": "2 Nb at 1.90 and 2.10 Å (129° apart) and 2 Ag at 2.49 and 2.58 Å", "O5": "3 Nb (1 at 2.00, 1 at 2.01 and 1 at 2.41 Å, the nearest two 156° apart)"}, "shortest_distances_of_other_pairs_Å": {"Nb–Nb": 3.4, "Ag–Nb": 3.58, "Ag–Ag": 3.6}, "lowest_mixture_of_other_formulas": [{"formula": "AgNbO3", "space_group": "C2/m", "share_of_atoms": 0.588, "formation_energy_eV_per_atom": -2.095, "structure_is_by_analogy": true}, {"formula": "Nb2O5", "space_group": "C2/c", "share_of_atoms": 0.412, "formation_energy_eV_per_atom": -2.889, "structure_is_from": "the Materials Project"}], "energy_above_that_mixture_meV_per_atom": 5}, "measured": ["Measured at an unlisted temperature, in space group Cc: a = 10.764 Å, b = 6.201 Å, c = 12.858 Å and β = 106.18° (Masó and West, Journal of Materials Chemistry, 2010; COD 7212164). The relaxed volume is 0.5% larger. The relaxed crystal is more symmetric than the measured one: its cell's shape differs by strains of up to 0.4%, and its atoms are displaced by up to 0.21 Å.", "Measured: band gap 3.1 eV.", "Measured: smallest direct gap 3.3 eV (powder, UV-visible diffuse reflectance).", "Measured on Nb4Ag2O11 (Cc): volume 12.12 Å³/atom (diffraction)."], "notes_on_the_results": {"notes": ["In a separate calculation of its elastic constants at 0 K, a strain lowered the structure's energy, so it came out mechanically unstable. These values are for it undistorted.", "Through its 7 O, each Ag shares edges with 3 Ag and 6 Nb, and corners with 3 Nb. Through its 6 O, Nb1 shares edges with 6 Ag, and corners with 6 Nb (Nb–O–Nb 129 to 140°). Through its 7 O, Nb2 shares edges with 2 Ag and 4 Nb, and corners with 2 Ag and 4 Nb.", "The AgNbO₃ in the mixture lies 15 meV per atom below a measured form, which is in space group Pbcm (COD 1100916).", "Another structure of this formula, a measured one (COD 7212164) in space group Cc, lies 1 meV per atom below the crystal, which counts as a tie, and has nearly the same volume.", "The relaxed crystal is itself among the listed phases, one from the Materials Project, and the Materials Project or the COD lists a sample in its space group.", "No moments survive from a start with parallel spins.", "The band gap is indirect, from a point near k = (0.11, 0.11, 0) to a point near k = (0.2, 0.2, 0). At their nearest, the two edges' k-points lie 0.17 Å⁻¹ apart. The least direct gap lies at a point near k = (0.2, 0.2, 0). Here k is in the reciprocal axes of the conventional cell."]}, "run_times": {"relaxation_and_ground_state": ["The learned potential PET-MAD, first guess at the structure, which DFT may not use (34 atoms): 17 s on 4 vCPUs (AMD EPYC).", "r²SCAN single point (34 atoms, 32 k-points, spin-polarised): 32 s on 4 vCPUs (AMD EPYC).", "r²SCAN relaxation, 2 runs (34 atoms): 18 s (100 k-points, 2 steps) and 20 s (32 k-points, 9 steps) on 16 vCPUs (AMD EPYC).", "r²SCAN single point with band energies, 2 runs (34 atoms, 32 k-points): 23 s (bands at 41 k-points) and 26 s (bands at 46 k-points) on 16 vCPUs (AMD EPYC).", "Together these used 26 vCPU-minutes."]}}